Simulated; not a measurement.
{"formula": "CaGa2As2", "space_group": "R-3m", "property": "point defect", "of": {"defect": "N on As's site"}, "method": {"name": "r²SCAN supercell at one k-point, searched from several starting structures in PBEsol, corrected for its size, and set against HSE06's band edges", "program": "VASP 6.6.1, with our DFT code for the band edges and the permittivity, and pydefect 0.10.1 for the correction", "known_error": "This sort of defect wasn't checked systematically, but donors' levels deeper than 0.1 eV were 0.4 eV from measured ones on average, and anion vacancies' 0.6 eV; formation energies were 0.5 eV off for Schottky and Frenkel pairs, nearly all in halides, and a like calculation of neutral oxygen vacancies was 0.8 eV off."}, "notes": ["Charges from +2 to −4 were calculated, in a supercell of 50 atoms whose images lie 10.3 Å apart. There, at one mean-value k-point, away from Γ, VASP relaxed 28 defect structures with PBEsol, and then, with r²SCAN, the best at each charge that the defect held. A relaxation stops, often at its first step in the second functional, once it is predicted to gain under 4 meV more in the first or 8 meV in the second, and that gain is counted. One that runs out of steps may have up to 50 meV left. The size correction (after Kumagai and Oba) uses a static permittivity of 16.5 to 19.5 by axis, from our DFT code's perturbation theory with r²SCAN. That functional gives this crystal a direct gap of only 0.23 eV, so the permittivity is a rough one, from a coarse k-mesh that avoids the points of high symmetry.", "N₂ is taken as no richer than at 1000 K and 1 bar, and all else is at 0 K."], "caution": "Some of these results are doubtful; see the notes after them.", "values": {"host_band_gap_eV": 0.4, "stable_charges": [0, -2], "further_charges_may_be_stable": true, "transition_levels": [{"charges": "0/-2", "above_valence_band_eV": 0.21, "below_conduction_band_eV": 0.18}], "formation_energy_with_fermi_level_at_valence_band_top_eV": {"0": 1.66, "-2": 2.09, "-4": 3.09}, "formation_energy_with_fermi_level_in_mid_gap_eV": 1.66, "growth_for_these_energies": {"favours_the_defect": "most", "chemical_potentials_from_elements_at_0_K_eV": {"N": -1.21, "As": -0.92}, "in_equilibrium_with": ["solid CaGaAs (structure by analogy)", "solid GaN from the Materials Project"]}}, "structure": {"cell": {"a": 3.987, "c": 24.966}, "sites": [["Ca", "3a", 0, 0, 0], ["Ga", "6c", 0, 0, 0.4513], ["As", "6c", 0, 0, 0.2564]], "relaxed_in": "r²SCAN", "starting_structure": "a calculated one from the Materials Project"}, "ground_state": {"method": "r²SCAN", "program": "our DFT code", "energy_above_hull_meV_per_atom": 0, "magnetic_order": "none"}, "notes_on_the_results": {"notes": ["Aligned by the mean electrostatic potential, HSE06's valence-band top lies 0.09 eV below r²SCAN's, and its conduction-band bottom 0.14 eV above r²SCAN's, whose gap is 0.17 eV with the supercell's settings. Unless it is said below, a deep level stays put while those edges move, so its depth changes by that edge's shift.", "The level (0/−2) is where those two charges cross, but the charge −1 may be stable between them, since its hole might trap itself in so polar a crystal, and no distortion that would trap it was calculated. The charge of 0 may not be stable at all, since the state at a charge of −1 may lie lower.", "At a charge of 0, it has 3 Ga at 2.13 Å and 3 Ca at 2.77 to 2.83 Å, where As had 3 Ga at 2.52 Å and 3 Ca at 3.00 Å. At a charge of −2, it has 2 Ga at 2.01 Å and 3 Ca at 2.31 to 2.84 Å, where As had 3 Ga at 2.52 Å and 3 Ca at 3.00 Å (of which 1 Ga is now 3.26 Å away), and lies 0.8 Å off the site, and one Ga atom has moved 1.4 Å towards the defect's site.", "At a charge of −4 it or the atoms near it can rearrange, but the best such structure that was found misses being stable by 0.21 eV where it comes nearest: it has 1 Ga at 1.88 Å and 3 Ca at 2.20 to 2.24 Å, where As had 3 Ga at 2.52 Å and 3 Ca at 3.00 Å (of which 2 Ga are now 3.44 Å away), and lies 1.3 Å off the site, and one Ga atom has moved 2.3 Å towards the defect's site.", "These further numbers aren't settled. A state at a charge of −1 isn't counted, since a carrier might trap itself more deeply. If it is counted, then by r²SCAN's own states, at 0, −1, −2, −3 and −4, (−1/−2) lies 0.18 eV inside the valence band. A carrier in a wide orbital is counted from its band edge there, and moves with it from r²SCAN to HSE06. The energy of so spread an electron depends on the cell. At its one k-point, the perfect crystal's lowest empty level lies 0.50 eV above the conduction-band bottom.", "The size correction reaches 2.1 eV, so the energy at a charge of −4 is less sure. An electron that might trap itself beside it wasn't sought. Only the nearest neighbours are listed, so longer bonds may be left out.", "Another form of this crystal is 2 meV per atom lower, so this one may be unstable to a distortion that this supercell can't hold.", "The remaining notes are on the crystal's structure and ground state.", "In r²SCAN, a gap as narrow as this crystal's is often half the real one, or less."]}, "run_times": {"this_property": ["Our DFT code, r²SCAN single point (5 atoms, 100 k-points): 5 s on 4 vCPUs (Intel Xeon 6975P-C).", "Our DFT code, HSE06 single point with band energies, 2 runs (5 atoms, 196 k-points, bands at 3 k-points): 32 to 47 s each on 16 vCPUs (AMD EPYC).", "Our DFT code, r²SCAN single point with band energies (5 atoms, 200 k-points, bands at 4 k-points): 8 s on 4 vCPUs (AMD EPYC 9R45).", "Our DFT code, r²SCAN DFPT permittivity and Born charges with their ground state (5 atoms, 100 k-points): 3.2 min on 4 vCPUs (Intel Xeon 6975P-C).", "Our DFT code, r²SCAN DFPT Γ-point phonons with their ground state (5 atoms, 100 k-points): 12 min on 4 vCPUs (AMD EPYC 7R32).", "pydefect, finite-size charge corrections, 28 runs: 2 to 3 s each on 4 vCPUs, summing to 61 s.", "Its runs, timed or not, include those on the perfect crystal, and any on an element, but not those behind its hull of competing phases."]}}